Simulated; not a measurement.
{"formula": "YNi5Si3", "space_group": "Pnma", "property": "relaxed structure and formation energy", "method": {"name": "r²SCAN", "program": "dft", "known_error": "On alloys and other crystals with few anions or none in our tests, it missed measured formation enthalpies by 0.05 eV per atom and volumes by 1.5% on average. Its competing phases and elements may have used one too. Put on one zero, their energies agreed within 0.13 meV per atom in nine of ten, but about one magnetic run in fifty ended in another state."}, "notes": ["A learned potential took the relaxation's first steps, and DFT finished it. No distortion of lower symmetry was looked for, except any that an order of spins or orbitals brings, so the crystal may be unstable against one.", "The hull is built from a list of measured and predicted phases of these elements, in the same method. Most of those were relaxed by a learned potential and then loosely by DFT, which in a few left the potential's cell as it was.", "In our tests the cohesive energies of 22 transition metals missed by 0.4 eV per atom on average, and a compound carries its elements' errors in proportion.", "The states at the Fermi level are averaged over about 0.1 eV.", "A label such as Ni1 counts that element's sites, in the structure's order.", "The formation energy is relative to hcp Y (ferromagnetic in r²SCAN, unlike the real metal; the moments lower it by about 40 meV per atom), ferromagnetic fcc Ni and diamond Si.", "Our list of phases has no other structure of this formula, so none was compared."], "structure": {"cell": {"a": 18.58, "b": 3.766, "c": 6.578}, "sites": [["Y", "4c", 0.1437, 0.25, 0.1231], ["Ni", "4c", 0.0155, 0.25, 0.3858], ["Ni", "4c", 0.1152, 0.25, 0.6446], ["Ni", "4c", 0.2932, 0.25, 0.9311], ["Ni", "4c", 0.3007, 0.25, 0.3143], ["Ni", "4c", 0.4945, 0.25, 0.6348], ["Si", "4c", 0.2372, 0.25, 0.6218], ["Si", "4c", 0.414, 0.25, 0.9217], ["Si", "4c", 0.4264, 0.25, 0.3432]], "relaxed_in": "r²SCAN", "before_relaxation": {"source": "a calculated one from the Materials Project", "space_group": "Pnma", "cell": {"a": 18.58, "b": 3.763, "c": 6.582}, "sites": [["Y", "4c", 0.1439, 0.25, 0.1228], ["Ni", "4c", 0.0152, 0.25, 0.3848], ["Ni", "4c", 0.1149, 0.25, 0.6436], ["Ni", "4c", 0.2936, 0.25, 0.9308], ["Ni", "4c", 0.3006, 0.25, 0.3146], ["Ni", "4c", 0.4945, 0.25, 0.6339], ["Si", "4c", 0.237, 0.25, 0.6219], ["Si", "4c", 0.4142, 0.25, 0.9205], ["Si", "4c", 0.4261, 0.25, 0.3432]]}}, "values": {"formation_energy_eV_per_atom": -0.712, "energy_above_hull_meV_per_atom": 0, "cohesive_energy_eV_per_atom": 5.31, "band_gap_eV": 0.0, "states_at_fermi_level_per_eV_per_atom": 0.44, "unenhanced_sommerfeld_coefficient_mJ_per_K2_per_mol_of_atoms": 1.04, "density_g_per_cm3": 6.73, "volume_Å3_per_atom": 12.79, "magnetic_order": "none", "dimensions_of_bonding": 3, "is_polar": false, "nearest_neighbours_Å": {"Ni–Si": 2.24, "Y–Si": 2.91}, "neighbours": {"Y": "6 Si (2 at 2.91, 2 at 2.92 and 2 at 2.94 Å) and 11 Ni at 2.94 to 3.25 Å", "Ni1": "4 Si (1 at 2.24, 1 at 2.27 and 2 at 2.31 Å), 5 Ni (2 at 2.48, 2 at 2.51 and 1 at 2.52 Å) and 1 Y at 2.94 Å", "Ni2": "5 Si (1 at 2.27, 2 at 2.42 and 2 at 2.45 Å), 6 Ni at 2.52 to 2.90 Å and 1 Y at 3.19 Å [2 more Ni at 3.08 Å]", "Ni3": "4 Si (1 at 2.24, 1 at 2.29 and 2 at 2.33 Å), 5 Ni (1 at 2.52, 2 at 2.68 and 2 at 2.90 Å) and 3 Y (2 at 3.00 and 1 at 3.05 Å)", "Ni4 and Ni5": "4 Si at 2.30 to 2.41 Å, 5 Ni at 2.51 to 2.69 Å and 3 Y at 2.96 to 3.25 Å [more Ni from 3.18 Å]", "Si1": "7 Ni at 2.27 to 2.38 Å and 2 Y at 2.91 Å", "Si2 and Si3": "7 Ni at 2.24 to 2.45 Å, 1 Si at 2.78 Å and 2 Y at 2.92 to 2.94 Å"}, "shortest_distances_of_other_pairs_Å": {"Y–Y": 3.77}, "lowest_mixture_of_other_formulas": [{"formula": "Y2Ni12Si7", "space_group": "P-6", "share_of_atoms": 0.778, "formation_energy_eV_per_atom": -0.673, "structure_is_from": "Alexandria"}, {"formula": "YNi3Si2", "space_group": "C2/m", "share_of_atoms": 0.222, "formation_energy_eV_per_atom": -0.774, "structure_is_from": "Alexandria"}], "energy_above_that_mixture_meV_per_atom": -17}, "notes_on_the_results": {"notes": ["The relaxed crystal is itself among the listed phases, one from the Materials Project, and the Materials Project or the COD lists a sample in its space group.", "No lower state came from starting with parallel or opposed spins."]}, "run_times": {"relaxation_and_ground_state": ["The learned potential PET-OMat, first guess at the structure, which DFT may not use (36 atoms): 11 s on 4 vCPUs (Intel Xeon).", "r²SCAN single point, 13 runs: from 20 s (36 atoms, 20 k-points, spin-polarised) to 1.9 min (72 atoms, 48 k-points, spin-polarised, light settings) on 16 vCPUs, summing to 9.5 min.", "r²SCAN single point, 3 runs (36 atoms, light settings): from 52 s (96 k-points) to 2.7 min (80 k-points, spin-polarised) on 4 vCPUs, summing to 4.5 min.", "r²SCAN relaxation (36 atoms, 100 k-points, 5 steps): 30 s on 16 vCPUs (AMD EPYC).", "r²SCAN single point with band energies (36 atoms, 108 k-points, bands at 126 k-points): 60 s on 16 vCPUs (AMD EPYC).", "Together these used 3.3 vCPU-hours."]}}